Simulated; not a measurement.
{"formula": "Y2Cu2Zn", "space_group": "Immm", "property": "electron–phonon coupling and superconductivity", "method": {"name": "An attempt at harmonic phonons and their coupling to the electrons by linear response in r²SCAN, without spin–orbit coupling, and then at the isotropic Eliashberg equations, with an assumed μ* of 0.13, the conventional value (arXiv:cond-mat/9604124), which we take at the phonons' root mean square energy", "program": "dft", "known_error": "In our tests on 39 superconductors it gave 0.3 to 5.5 times the measured transition temperature, and typically 1.3 times, on 20 its λ was typically 1.5 times the value inferred from experiment, and a few metals that hardly superconduct, or don't, got transitions of up to 12 K."}, "notes": ["The DFT code relaxed the crystal again in r²SCAN, where its volume is the same. Linear response gave its harmonic phonons and their coupling to the electrons, on a mesh that stands for a supercell 12 Å wide. The electrons' smearing of 0.4 eV, with which the phonons were calculated, can hide a weak charge-density wave. For the sums over the Fermi surface, the phonons and their coupling were interpolated onto a much denser mesh.", "Spin fluctuations are left out, and if they are strong here they would lower the transition, or remove it."], "caution": "Some of these results are doubtful; see the notes after them.", "structure": {"cell": {"a": 4.229, "b": 5.519, "c": 8.373}, "sites": [["Y", "4i", 0, 0, 0.2964], ["Cu", "4g", 0, 0.2719, 0], ["Zn", "2b", 0, 0.5, 0.5]], "relaxed_in": "r²SCAN", "starting_structure": "a calculated one from the Alexandria database"}, "values": {"electron_phonon_coupling_lambda": null, "superconducting_temperature_K": null}, "ground_state": {"method": "r²SCAN", "program": "dft", "energy_above_hull_meV_per_atom": 23, "magnetic_order": "ferromagnetic", "kind_of_order_is_decided_in_this_method": false}, "notes_on_the_results": {"notes": ["No value is given. The ground state has moments, which a run in PBEsol didn't keep, and this calculation is of the crystal without them.", "The run's numbers follow all the same. They may be far off.", "Coupling: λ = 0.64, with 0.88 states per eV per atom at r²SCAN's Fermi level. The density of states is averaged over much less than 0.1 eV, and a mean over that range differs from it. The phonons that couple have a logarithmic mean of 10.3 meV and a root mean square of 12.6 meV, so λ⟨ω²⟩ = 102 meV². That product goes inversely as the mass of the atoms that move, so it weighs light atoms most, and compares the strength of scattering only between crystals of like masses. The highest phonon is 24.2 meV.", "Phonons under 11.2 meV give half of λ. By wavevector, the 43% of the zone that couples most strongly gives half. The three lowest of the 15 branches give 49%. By the atoms that move, Y gives 0.30, Cu gives 0.24 and Zn gives 0.10.", "Transition: the isotropic Eliashberg equations give 2.2 K with an assumed repulsion of μ* = 0.13 at the phonons' root mean square energy, 3.1 K with 0.10 and 1.4 K with 0.16. McMillan's formula gives 2.4 K, and Allen and Dynes's 2.5 K.", "The anisotropic equations, which let the gap vary over the Fermi surface as it can in a clean crystal, and follow the density of states away from the Fermi level, give 2.3 K. At a quarter of that temperature, the middle 90% of the states at the Fermi level have gaps of 0.27 to 0.42 meV, a spread of 44% of their mean.", "The coupling makes the electrons 1 + λ = 1.64 times as heavy, and with that their heat capacity over the temperature is γ = 17.04 mJ/(mol K²) per formula unit. The bands alone give a plasma energy of E = 4.1 eV and a Fermi speed of v = 0.38 × 10⁶ m/s, in the mean over directions. Without defects, the London penetration depth is then ħc√(1 + λ)/E = 61 nm. Mitrović's fit gives a superconducting gap of Δ = 0.336 meV for the isotropic transition, and so a coherence length of ħv/(πΔ(1 + λ)) = 145 nm.", "With an eighth of the points on the mesh for the Fermi surface, λ comes out within 1%, and the transition within 0.1 K. The density of states on the mesh for the Fermi surface is 4% below the converged one, so λ is probably about as much too low. The figure that is given for the states at the Fermi level is the converged one, and not the mesh's. The phonons' own mesh wasn't refined. At q = (0, 0.5, 0.5) and q = (0.5, 0, 0.5) in the reciprocal axes of the cell that is given, where a distortion would double the primitive cell, the phonons are merely interpolated, so an instability there could be missed.", "The remaining notes are on the crystal's structure and ground state.", "Learned potentials relaxed some other structures of this formula and put them higher, and DFT didn't calculate them, so one may still be lower.", "The magnetic order is undecided, since the lowest states are too close to rank with confidence. DFT often gives a metal weak moments that the real one lacks, so this one's may not be real."]}, "run_times": {"this_property": ["r²SCAN single point, 2 runs (5 atoms): 8 s (96 k-points) and 16 s (864 k-points) on 4 vCPUs (Intel Xeon).", "r²SCAN relaxation (5 atoms, 576 k-points, 6 steps): 11 s on 16 vCPUs (Intel Xeon).", "r²SCAN DFPT electron–phonon coupling with its ground state, Boltzmann resistivity and Eliashberg equations (5 atoms, 432 k-points, 16-point q-mesh, 8,192-point fine k- and q-mesh): 70 min on 60 vCPUs (Intel Xeon).", "Together these used 70 vCPU-hours."]}}